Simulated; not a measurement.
{"formula": "La2Pt2Ga", "space_group": "Cmmm", "property": "electric field gradients and quadrupole couplings", "method": {"name": "r²SCAN", "program": "dft", "known_error": "These runs use's own PAW data, which differ from the ground state's."}, "notes": ["The gradients are for atoms at rest. Vzz is the tensor's principal value of largest size. A coupling is the size of eQVzz/h, for the isotope's tabulated quadrupole moment Q (Stone, IAEA, INDC(NDS)-0833, 2021).", "Spin–orbit coupling is left out, which can move the gradients at and beside Pt. In our tests it moved some heavy elements' by next to nothing, and Bi's in Bi₂Se₃ by over half.", "We haven't compared a gradient at Pt with measurement, so the known error doesn't cover it."], "caution": "Some of these results are doubtful; see the notes after them.", "values": {"sites": {"La": {"Vzz_1e21_V_per_m2": 7.25, "asymmetry": 0.69, "isotope": "139La", "quadrupole_coupling_size_MHz": 36.1, "highest_NQR_line_MHz": 7.35}, "Pt": {"Vzz_1e21_V_per_m2": -38.7, "asymmetry": 0.88, "Vzz_axis": "along b (towards a neighbouring Ga)"}, "Ga": {"Vzz_1e21_V_per_m2": -9.24, "asymmetry": 0.27, "isotope": "69Ga", "quadrupole_coupling_size_MHz": 38.2, "highest_NQR_line_MHz": 19.3}}}, "structure": {"cell": {"a": 4.216, "b": 14.546, "c": 3.941}, "sites": [["La", "4i", 0, 0.131, 0], ["Pt", "4j", 0, 0.3191, 0.5], ["Ga", "2c", 0.5, 0, 0.5]], "relaxed_in": "r²SCAN", "starting_structure": "a guess, made by putting other elements into a known structure and scaling its cell"}, "ground_state": {"method": "r²SCAN", "program": "dft", "energy_above_hull_meV_per_atom": 86, "magnetic_order": "none"}, "notes_on_the_results": {"notes": ["By Löwdin's projections in the DFT code, Pt's d orbitals hold 9.01 electrons, and dxy + dx²−y² − (dxz + dyz)/2 − dz² is +0.01, with z along the axis of Vzz. These counts move charge from anions to cations, so they compare only between sites with like neighbours, and to about 0.03 electron. A positive imbalance makes Vzz more positive, but uneven p orbitals, which aren't counted, often outweigh it.", "The gradient at Pt is what is left of large parts that cancel.", "At La and Ga, a coarser mesh of k-points may change the gradient by up to a quarter, or by 0.04 × 10²¹ V/m² where it is small.", "Where the asymmetry is near 1, Vzz's sign and axis say little."]}, "run_times": {"this_property": ["r²SCAN single point with electric field gradients (5 atoms, 3,234 k-points): 51 s on 4 vCPUs (Intel Xeon).", "r²SCAN single point with electric field gradients on a coarser k-mesh as a check (5 atoms, 1,500 k-points): 22 s on 4 vCPUs (Intel Xeon).", "r²SCAN single point (5 atoms, 792 k-points): 24 s on 4 vCPUs (AMD EPYC).", "Together these used 6.5 vCPU-minutes."]}}